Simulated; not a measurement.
{"material": "amorphous SiO₂/largely crystalline HfO₂ with an oxide layer of 75% Gd and 25% Li", "family": "dipole layers between amorphous silica and largely crystalline hafnia", "design": {"dopant": "Gd", "codopant": "Li", "share": 25}, "added_cations_1e14_per_cm2": {"Gd": 5.44, "Li": 1.81}, "method": "Learned potentials made this structure. NEP89 quenched the two films, and PET-MAD relaxed them, and then, with every mass set to 25 u, melted the middle of the stack at 5000 K, held it at 3200 K for 4.5 ps, cooled it to 1400 K in 9 ps and then to 100 K, and relaxed it. r²SCAN in VASP at 420 eV (PAW, Γ point, dipole correction) then relaxed it for up to 12 steps, towards 0.12 eV/Å. Atoms tagged 0 stayed where the potentials put them, and those tagged 2 moved as one body. A threshold shift is the vacuum step of a blank, which is the same stack with a layer of HfO₂, less this stack's. The learned potential is poor for open 4f shells, so it melted Y in place of Gd, and only the DFT relaxation tells the two apart. There Gd is trivalent, with its 4f electrons held in the core, so their levels are left out of the gap. Our DFT code has no PAW file of Eu, Gd or Yb with 4f in the core, so VASP calculated these cells. The undoped ones are our DFT code's.", "check_against_measurements": "This method missed its check: for six elements, differences between mean shifts were 0.32 V off, where 0.25 was allowed and predicting no change gives 0.44. That supports a large change's direction, and not its size. The other quantities are unchecked. Measured with Gd alone, in other stacks: about −0.35 V from a cap of unknown dose, though +0.11 V without the gate's silicon overlayer (Caraveo-Frescas et al., Applied Physics Letters, 2012). No measured shift was compared for Li.", "limits": "There is no silicon channel, gate metal or fixed charge, and the layer was put at the interface by hand. The potentials have no explicit long-range electrostatics. PET-MAD's energies favour large dipoles more than r²SCAN's do, so it probably exaggerates differences between layers. The slab's free faces can set its gap. The melt's height is fixed by an assumed volume for each oxide, which the added thickness mostly repeats.", "note": "This is one small glass. Its step scatters from glass to glass by 0.6 to 1.2 V, depending on the layer, so only the mean of many is a prediction. A state's shares are of its weight inside VASP's PAW spheres, and another division would give other shares.", "zero_of_the_shifts": "The blank only adds HfO₂ to HfO₂, which should shift nothing, yet its vacuum step lies 0.26 ± 0.05 V from that of the stack with no layer, for an unknown cause. So the zero of these shifts is unsure by about that much, and those from the blank were mostly more negative than the measured ones.", "threshold_shift_of_all_cells_V": {"mean": -0.629, "standard_error": 0.085, "cells": 126, "mean_from_the_stack_with_no_layer": -0.366}, "r2SCAN": {"vacuum_step_hafnia_less_silica_eV": 0.427, "slab_gap_eV": 3.814, "highest_filled_state_shares": {"O": 0.94, "Si": 0.0, "Hf": 0.06, "Gd": 0.0, "Li": 0.0}, "lowest_empty_state_shares": {"O": 0.54, "Si": 0.39, "Hf": 0.0, "Gd": 0.05, "Li": 0.01}, "threshold_shift_V": -2.011, "largest_force_left_eV_per_angstrom": 0.112, "dopants": {"Gd": {"effective_coordination_number": 5.14, "oxygen_bond_angstrom": 2.31, "share_of_its_oxygens_on_Si": 0.39, "share_of_its_oxygens_on_Hf": 0.65}, "Li": {"effective_coordination_number": 2.44, "oxygen_bond_angstrom": 1.929, "share_of_its_oxygens_on_Si": 0.8, "share_of_its_oxygens_on_Hf": 0.4}}, "Si_O_Si_bridges": 43, "oxygens_on_one_Si": 10, "O_O_bonds": 0}, "structure_from_the_learned_potentials": {"cell_angstrom": [10.5, 10.5, 29.0], "elements": "O O Si O O O O Si O O O Si O O O Si O Si Si O O O O O O O Si O Si Si O O O Si O O Si O Si O Si O O O O Si O O Si O Si O O O O Si O O Si O O Si Si O O Si Si O Si Si O O O Hf O Hf O Hf Hf Hf Hf Hf O O O O O Hf O O O O O O O Hf O Hf O Hf O Hf O O Hf O Hf O Hf O O O Hf O O O O Hf O O O O O Hf O Hf Hf O O O Hf O Hf O O O O Hf O Hf O O O O Gd O O O O O Gd O Gd Li O Gd O Gd Gd O Li O", "tags": "011101100111100111110100110110010101000001100110000011000111101100001101111222121222221211121211222122211122121111222122121211211211111122222121111111111111111111", "positions_angstrom": [[8.967, 6.445, 8.4], [10.224, 0.066, 13.183], [1.581, 3.629, 12.04], [5.01, 7.069, 9.624], [9.405, 0.626, 8.286], [10.089, 7.351, 12.009], [9.373, 5.062, 10.594], [9.169, 3.607, 6.531], [5.308, 5.463, 5.572], [2.455, 2.381, 15.444], [7.566, 0.408, 13.385], [10.05, 5.762, 11.922], [2.468, 8.454, 12.43], [7.286, 8.563, 8.164], [1.901, 3.538, 7.813], [0.588, 0.885, 12.152], [8.496, 0.796, 10.867], [2.084, 4.35, 9.189], [9.51, 0.093, 9.812], [2.799, 9.582, 10.02], [4.008, 9.13, 7.653], [3.65, 4.783, 9.436], [6.119, 5.39, 8.005], [0.86, 5.498, 9.073], [4.449, 10.365, 11.851], [3.648, 8.23, 16.07], [3.455, 10.267, 8.648], [6.605, 5.306, 12.916], [2.964, 9.77, 11.672], [6.698, 5.622, 6.453], [3.082, 10.198, 5.491], [0.413, 0.375, 10.582], [2.336, 0.606, 7.824], [7.565, 1.395, 12.124], [7.866, 4.524, 6.106], [1.066, 5.171, 12.119], [9.377, 0.523, 6.659], [7.292, 7.122, 6.097], [1.704, 3.716, 6.21], [3.676, 7.601, 5.357], [1.979, 0.696, 6.23], [2.179, 0.553, 12.359], [9.254, 5.166, 13.189], [3.804, 6.419, 7.537], [4.608, 0.813, 9.171], [2.841, 3.822, 14.74], [7.89, 2.911, 12.72], [8.884, 2.026, 6.207], [8.414, 7.812, 9.074], [9.402, 3.874, 8.116], [4.685, 5.792, 8.728], [0.396, 0.261, 6.082], [1.887, 3.378, 10.465], [4.827, 6.7, 14.309], [2.661, 4.949, 5.647], [9.754, 5.168, 9.021], [0.123, 4.007, 5.849], [2.808, 3.513, 13.102], [7.86, 4.375, 13.441], [5.411, 7.581, 11.962], [7.553, 7.357, 10.388], [7.172, 8.71, 6.53], [6.03, 6.815, 13.223], [0.461, 2.496, 12.375], [8.358, 9.813, 6.161], [4.127, 9.036, 6.036], [3.829, 6.07, 5.954], [2.122, 2.226, 5.654], [6.032, 7.905, 10.524], [5.36, 0.371, 10.594], [5.762, 9.239, 5.864], [9.487, 8.935, 9.606], [10.182, 2.876, 15.7], [7.185, 2.807, 18.185], [4.367, 3.842, 15.335], [3.769, 9.387, 22.108], [0.267, 5.505, 23.588], [2.016, 1.55, 23.211], [3.535, 8.311, 18.057], [7.264, 4.143, 22.118], [5.619, 5.477, 19.538], [2.017, 6.802, 23.216], [9.007, 5.553, 21.636], [7.269, 7.95, 23.643], [9.005, 0.302, 21.625], [0.267, 7.948, 23.639], [0.197, 9.7, 20.084], [0.266, 4.139, 22.113], [7.172, 9.514, 19.979], [8.587, 1.388, 17.663], [6.665, 7.322, 16.567], [5.52, 8.272, 21.827], [1.976, 5.171, 14.997], [2.016, 5.552, 21.633], [0.355, 1.492, 18.978], [9.044, 5.433, 19.311], [7.264, 2.698, 23.64], [7.266, 9.388, 22.108], [9.013, 3.026, 21.824], [9.042, 0.364, 19.401], [9.016, 8.272, 21.824], [0.265, 9.388, 22.11], [7.261, 0.256, 23.582], [0.23, 4.545, 20.038], [7.099, 8.182, 18.311], [1.354, 4.06, 17.606], [9.012, 1.552, 23.21], [5.515, 3.026, 21.827], [1.833, 0.166, 19.412], [5.518, 5.554, 21.634], [3.747, 9.756, 19.809], [5.624, 9.622, 17.751], [0.998, 2.067, 17.038], [7.325, 1.503, 19.785], [3.768, 0.253, 23.581], [2.018, 3.023, 21.821], [0.267, 2.696, 23.634], [10.356, 8.929, 16.784], [5.514, 0.303, 21.623], [3.767, 7.947, 23.638], [7.254, 4.211, 19.974], [2.017, 8.273, 21.824], [8.906, 9.181, 18.2], [5.518, 6.802, 23.221], [4.558, 0.433, 15.273], [4.494, 1.939, 16.487], [5.514, 1.548, 23.211], [6.139, 9.494, 10.244], [3.823, 4.437, 19.944], [0.258, 0.255, 23.581], [5.629, 0.314, 19.515], [2.763, 1.281, 17.819], [2.021, 5.004, 19.246], [9.905, 6.548, 17.849], [5.11, 7.298, 18.894], [5.215, 1.914, 18.438], [7.263, 5.506, 23.598], [9.015, 6.803, 23.22], [3.763, 2.695, 23.64], [3.767, 4.139, 22.115], [2.014, 0.3, 21.628], [0.379, 7.834, 15.125], [3.766, 5.505, 23.59], [6.533, 2.244, 16.266], [5.735, 9.024, 15.431], [8.614, 9.479, 15.617], [7.131, 7.811, 13.839], [7.827, 4.436, 15.048], [5.808, 4.515, 17.809], [8.699, 4.193, 17.791], [8.656, 1.252, 15.464], [1.666, 9.209, 17.985], [9.136, 8.751, 13.661], [3.127, 0.999, 14.09], [7.453, 6.674, 19.523], [10.135, 4.973, 16.216], [6.195, 1.58, 11.231], [2.478, 7.29, 14.439], [6.004, 5.304, 15.866], [2.513, 6.686, 18.479], [0.894, 8.23, 11.048], [0.272, 0.298, 16.297]]}, "structure_after_r2SCAN": {"cell_angstrom": [10.5, 10.5, 29.0], "elements": "O O Si O O O O Si O O O Si O O O Si O Si Si O O O O O O O Si O Si Si O O O Si O O Si O Si O Si O O O O Si O O Si O Si O O O O Si O O Si O O Si Si O O Si Si O Si Si O O O Hf O Hf O Hf Hf Hf Hf Hf O O O O O Hf O O O O O O O Hf O Hf O Hf O Hf O O Hf O Hf O Hf O O O Hf O O O O Hf O O O O O Hf O Hf Hf O O O Hf O Hf O O O O Hf O Hf O O O O Gd O O O O O Gd O Gd Li O Gd O Gd Gd O Li O", "tags": "011101100111100111110100110110010101000001100110000011000111101100001101111222121222221211121211222122211122121111222122121211211211111122222121111111111111111111", "positions_angstrom": [[8.967, 6.445, 8.4], [10.083, 0.011, 13.143], [1.532, 3.538, 12.005], [5.018, 7.097, 9.565], [9.405, 0.626, 8.286], [10.103, 7.273, 11.919], [9.346, 4.987, 10.568], [9.169, 3.607, 6.531], [5.308, 5.463, 5.572], [2.215, 2.153, 15.371], [7.421, 0.256, 13.266], [10.019, 5.69, 11.895], [2.439, 8.35, 12.35], [7.286, 8.563, 8.164], [1.901, 3.538, 7.813], [0.511, 0.81, 12.156], [8.44, 0.712, 10.802], [2.08, 4.341, 9.194], [9.51, 0.056, 9.792], [2.775, 9.57, 9.994], [4.008, 9.13, 7.653], [3.641, 4.793, 9.438], [6.119, 5.39, 8.005], [0.86, 5.498, 9.073], [4.381, 10.344, 11.837], [3.461, 7.955, 15.991], [3.455, 10.267, 8.648], [6.528, 5.107, 12.786], [2.912, 9.714, 11.659], [6.698, 5.622, 6.453], [3.082, 10.198, 5.491], [0.394, 0.351, 10.568], [2.336, 0.606, 7.824], [7.522, 1.298, 12.062], [7.866, 4.524, 6.106], [1.026, 5.087, 12.098], [9.377, 0.523, 6.659], [7.292, 7.122, 6.097], [1.704, 3.716, 6.21], [3.676, 7.601, 5.357], [1.979, 0.696, 6.23], [2.085, 0.431, 12.41], [9.178, 5.12, 13.14], [3.804, 6.419, 7.537], [4.608, 0.813, 9.171], [2.633, 3.606, 14.715], [7.932, 2.786, 12.638], [8.884, 2.026, 6.207], [8.414, 7.812, 9.074], [9.402, 3.874, 8.116], [4.685, 5.792, 8.728], [0.396, 0.261, 6.082], [1.871, 3.332, 10.43], [4.695, 6.425, 14.212], [2.661, 4.949, 5.647], [9.754, 5.168, 9.021], [0.123, 4.007, 5.849], [2.734, 3.392, 13.068], [7.819, 4.246, 13.342], [5.352, 7.445, 11.926], [7.547, 7.366, 10.39], [7.172, 8.71, 6.53], [5.918, 6.594, 13.167], [0.393, 2.428, 12.316], [8.358, 9.813, 6.161], [4.127, 9.036, 6.036], [3.829, 6.07, 5.954], [2.122, 2.226, 5.654], [6.01, 7.878, 10.539], [5.316, 0.352, 10.605], [5.762, 9.239, 5.864], [9.512, 8.909, 9.558], [9.996, 2.654, 15.641], [6.913, 2.559, 18.149], [4.124, 3.637, 15.352], [3.478, 9.097, 21.983], [-0.024, 5.216, 23.462], [1.725, 1.26, 23.086], [3.284, 8.03, 17.97], [6.973, 3.853, 21.993], [5.329, 5.22, 19.444], [1.726, 6.513, 23.091], [8.716, 5.263, 21.511], [6.978, 7.661, 23.517], [8.714, 0.012, 21.499], [-0.024, 7.658, 23.513], [-0.078, 9.424, 19.963], [-0.025, 3.85, 21.988], [6.894, 9.222, 19.886], [8.326, 1.172, 17.602], [6.484, 7.038, 16.511], [5.228, 7.982, 21.702], [1.74, 4.939, 14.958], [1.724, 5.262, 21.507], [0.086, 1.208, 18.889], [8.758, 5.158, 19.228], [6.973, 2.408, 23.515], [6.975, 9.099, 21.983], [8.722, 2.736, 21.699], [8.779, 0.103, 19.308], [8.725, 7.983, 21.699], [-0.026, 9.098, 21.984], [6.97, -0.034, 23.457], [-0.064, 4.252, 19.924], [6.867, 7.896, 18.254], [1.132, 3.799, 17.553], [8.721, 1.262, 23.085], [5.224, 2.736, 21.701], [1.562, -0.122, 19.31], [5.227, 5.265, 21.509], [3.474, 9.466, 19.68], [5.419, 9.338, 17.669], [0.757, 1.83, 16.992], [7.046, 1.204, 19.701], [3.477, -0.037, 23.456], [1.727, 2.733, 21.696], [-0.024, 2.406, 23.508], [10.111, 8.722, 16.723], [5.223, 0.013, 21.497], [3.476, 7.657, 23.513], [6.963, 3.924, 19.872], [1.726, 7.983, 21.699], [8.63, 8.953, 18.091], [5.227, 6.512, 23.095], [4.326, 0.206, 15.266], [4.258, 1.737, 16.433], [5.223, 1.259, 23.086], [6.101, 9.469, 10.284], [3.531, 4.174, 19.839], [-0.033, -0.035, 23.456], [5.372, 0.02, 19.412], [2.501, 1.03, 17.757], [1.74, 4.77, 19.192], [9.631, 6.313, 17.826], [4.854, 7.035, 18.788], [4.977, 1.62, 18.338], [6.972, 5.216, 23.473], [8.724, 6.513, 23.095], [3.472, 2.405, 23.515], [3.476, 3.849, 21.99], [1.722, 0.01, 21.503], [0.163, 7.636, 15.07], [3.475, 5.215, 23.465], [6.283, 2.132, 16.178], [5.585, 8.788, 15.389], [8.37, 9.294, 15.531], [7.03, 7.561, 13.802], [7.77, 4.239, 14.941], [5.5, 4.226, 17.761], [8.378, 3.978, 17.674], [8.409, 1.107, 15.395], [1.418, 8.936, 17.871], [8.987, 8.626, 13.577], [2.754, 0.631, 14.28], [7.161, 6.375, 19.442], [9.932, 4.78, 16.134], [6.158, 1.568, 11.193], [2.284, 7.063, 14.366], [5.883, 4.977, 15.815], [2.262, 6.416, 18.361], [1.0, 8.033, 10.98], [0.041, 0.07, 16.226]]}, "run_times": ["melt and quench of 2 cells with the learned potential PET-MAD, 64 runs (162 atoms): 2,185 to 7,418 s each on 4 vCPUs (AMD EPYC, Intel Xeon).", "r²SCAN relaxation in VASP, 126 runs (162 atoms): 1,263 to 5,955 s each on 16 vCPUs (AMD EPYC, Intel Xeon).", "HSE06 single point in VASP, 4 runs (162 atoms): 1,555 to 2,656 s each on 16 vCPUs (AMD EPYC)."]}